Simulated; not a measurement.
{"formula": "SrAg3Ga9", "space_group": "C2/m", "property": "Bader charges", "method": {"name": "r²SCAN, with Bader's analysis of the density", "program": "our DFT code", "known_error": "In our tests on over 100 crystals, our DFT code's and VASP's mean charges of an element differed by 0.01 e in the median, and by about 0.3 e at most, in perchlorates, where our DFT code's match a calculation with all the electrons."}, "notes": ["Sites are numbered by element in the order of the structure's list, and are given only where an element's atoms differ by 0.05 e or more.", "A Bader charge is not an oxidation state: in a salt it's usually smaller, and in an alloy it also counts how the atoms share the space.", "Our own script averages the atoms' charges, and gives any maximum of the density on a bond between two like atoms of a non-metal or metalloid to those atoms.", "Electrons between the atoms, as in an electride, count as an atom's unless the density has a maximum there."], "structure": {"cell": {"a": 5.767, "b": 13.128, "c": 7.047, "beta": 113.17}, "sites": [["Sr", "2a", 0, 0, 0], ["Ag", "2d", 0, 0.5, 0.5], ["Ag", "4e", 0.25, 0.25, 0], ["Ga", "2c", 0, 0, 0.5], ["Ga", "8j", 0.1096, 0.3923, 0.2173], ["Ga", "8j", 0.1802, 0.1793, 0.3551]], "relaxed_in": "r²SCAN", "starting_structure": "a calculated one from the Alexandria database"}, "values": {"mean_charges_e": {"Sr": 1.36, "Ag": -0.34, "Ga": -0.04}, "charges_of_unlike_sites_e": {"Ga1": -0.11, "Ga2": -0.03, "Ga3": -0.03}, "mean_basin_volumes_Å3": {"Sr": 19.0, "Ag": 19.4, "Ga": 18.7}}, "ground_state": {"method": "r²SCAN", "program": "our DFT code", "energy_above_hull_meV_per_atom": 114, "magnetic_order": "none"}, "run_times": {"this_property": ["Our DFT code, r²SCAN single point with Bader charges (13 atoms, 420 k-points): 33 s on 16 vCPUs (Intel Xeon)."]}}